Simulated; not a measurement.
{"formula": "Rb8I4Br3", "space_group": "C2/m", "property": "refractive index and optical absorption", "method": {"name": "r²SCAN+rVV10 by independent particles, moved to HSE06's gap, without excitons, local fields, phonons or spin–orbit coupling", "program": "dft", "known_error": "We have no test on magnets, and in our tests on 54 other crystals with direct gaps over 1.2 eV, it missed the refractive index measured below the gap by 3% on average."}, "notes": ["In a magnet one shift for all transitions is crude, and those within an ion's own shell, which colour many such crystals, are missing. If p, d or f levels of I form a band edge, spin–orbit coupling mixes them, which can brighten a weak or forbidden transition, though not one that parity forbids.", "The onsets share the error of HSE06's gap. We have no test on such magnets, and in our tests on 44 magnetic insulators of 3d metals HSE06 missed the measured gap by 0.7 eV on average.", "The remaining notes are on the crystal's structure and ground state.", "r²SCAN+rVV10 can choose the wrong magnetic order, or give one to a crystal that really has none."], "caution": "Some of these results are doubtful; see the notes after them.", "structure": {"cell": {"a": 14.227, "b": 14.221, "c": 10.05, "beta": 134.97}, "sites": [["Rb", "4g", 0, 0.2552, 0], ["Rb", "4h", 0, 0.256, 0.5], ["Rb", "4i", 0.2606, 0, 0.5098], ["Rb", "4i", 0.2615, 0, 0.0127], ["I", "2a", 0, 0, 0], ["I", "2c", 0, 0, 0.5], ["I", "4e", 0.25, 0.25, 0], ["Br", "2d", 0, 0.5, 0.5], ["Br", "4f", 0.25, 0.25, 0.5]], "relaxed_in": "r²SCAN+rVV10", "starting_structure": "a calculated one from the Alexandria database"}, "values": {"refractive_index_at_long_wavelengths": 1.88, "electronic_permittivity": 3.53, "refractive_index_at_589_nm": 1.45, "refractive_index_at_589_nm_by_polarisation": {"at 22° from a": 1.32, "at 67° from c": 1.51, "along b": 1.52}, "birefringence_at_long_wavelengths": 0.047, "birefringence_at_589_nm": 0.201, "abbe_number": null, "onset_of_direct_absorption_at_1_per_μm_eV": 0.82, "onset_above_band_gap_eV": 0.21, "onset_of_direct_absorption_at_10_per_μm_eV": 0.92, "direct_absorption_at_589_nm_per_μm": 6.5, "efficiency_of_an_ideal_solar_cell_0.5_μm_thick_by_direct_absorption_percent": 9.9}, "ground_state": {"method": "r²SCAN+rVV10", "program": "dft", "energy_above_hull_meV_per_atom": 34, "magnetic_order": "antiferromagnetic"}, "notes_on_the_results": {"notes": ["Every transition is moved up by 0.06 eV, which makes the least direct gap 0.81 eV, as in HSE06. The band gap in HSE06 is 0.61 eV, and without phonons nothing is absorbed between the two.", "The transition across r²SCAN+rVV10's least direct gap is weak: its Kane energy 2|p|²/m is 0.36 eV, as a mean over polarisations. No transition at that point up to 3.0 eV higher has a mean Kane energy of 1 eV.", "The polarisations' onsets lie close together: their spread, from where one reaches 1 per μm to where all do, is 0.07 eV.", "Up to 8 eV, the mean ε₂, smoothed by 0.1 eV, has peaks of 1.9 at 0.9 eV, 2.6 at 1.7 eV, 0.42 at 4.7 eV and 3.4 at 6.6 eV.", "Light of 589 nm lies above the direct gap, so the index there is the real part of a complex one, which we haven't tested and which can change fast with the wavelength. The mean index rises by 0.0209 from 656 to 486 nm, for an Abbe number of 21.4, which doesn't count, since the crystal absorbs at or near those wavelengths.", "The mean indices, the absorption, its onsets and the efficiency are from n and k averaged over the three principal polarisations, whose permittivities are the eigenvalues of the complex tensor. The electronic permittivity is the mean of those eigenvalues in the static limit, and so needn't be the mean index squared. At 589 nm the three polarisations have indices of 1.32, 1.50 and 1.52, and coefficients 4πk/λ of 6.7, 6.6 and 6.2 per μm. Where the polarisations differ much, a real film or powder can be far from their mean, depending on its grains' size and orientation.", "Sunlight (AM1.5G) offers 62.0 mA/cm² above the band gap of 0.61 eV, of which a film 500 nm thick on a mirror, with no reflection at its front, absorbs 33.6 by direct transitions. With only the radiative loss of a perfect absorber with that gap, a film's efficiency would be 9.9%.", "The remaining notes are on the crystal's structure and ground state.", "Each spin is spread over several atoms or lies between them. The spin density's absolute value adds up to 0.95 μB per formula unit, and the moments within atomic spheres, without their signs, to 0.11. The state that counts as parallel spins has a net moment of 1.00 μB per formula unit."]}, "run_times": {"this_property": ["HSE06 single point with band energies (30 atoms, 4 k-points, bands at 3 k-points, spin-polarised): 70 s on 32 vCPUs (Intel Xeon).", "r²SCAN+rVV10 single point with independent-particle optics, 2 runs (30 atoms, 30 k-points, spin-polarised): 4.5 min (1 k-point for the optics, 57 empty bands) and 1.8 h (232 empty bands, k·p interpolation between the k-points) on 16 vCPUs (Intel Xeon).", "Together these used 30 vCPU-hours."]}}